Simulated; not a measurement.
{"series": "A free film of a compound in the phase tetragonal (P4₂/nmc) with (101) faces, 6 layers of cations thick, at its crystal's own lattice, bare, doped with 1 × (2 Gd for the host's cation and 1 O vacancy) in the cell", "what_changes": "the compound", "about": "These values are gathered from the members' own records, and the series may have further members that aren't given here. A pair of members is compared in the methods that have both. The methods disagree on it if two put it in opposite orders, each by more than any stated margin, and it's otherwise too close to tell if one is within that margin. Signs are counted likewise. A percentage is null where the mean size is within the margin. Agreement between methods doesn't show that they're right.", "quantities": [{"quantity": "the segregation energy from the middle to the top layer, in eV for each atom of the first-named dopant", "methods_and_checks": ["Single points, in VASP unless another code is named, on r²SCAN+rVV10 structures that the learned potential PET-MAD searched, at 0 K with static nuclei. One-shot HSE06 is HSE06's energy and levels on r²SCAN+rVV10's orbitals, without self-consistency. Each member is in the lowest form that was found to keep its phase and its dopants' depth, and their sites in those needn't be alike. r²SCAN+rVV10's segregation energies, against 4 estimated from annealed surfaces (Y in ZrO2 and Al2O3, Ca in MgO and Mg in Al2O3): 143% off on average (our mark is 50%), and 3 are too large in size; 4 of 4 have the right sign. This missed our marks. Their trends across dopants, and the solution energies, are unchecked. A search with twice the effort, from another seed, found a lower form, by over 0.05 eV a cell, in 3 of 35 of the dopants' depths that keep their phase. The largest gain was 1.05 eV a cell, or 70% of their mean solution energy."], "members": [{"member": "HfO2", "note": "Its record lists doubts. With the dopants in the middle, the bonds of a face's layer change by 0.36 Å, though the film passes our mark, so the values that count from it include that rearrangement.", "r²SCAN+rVV10": -0.781, "r²SCAN": -0.751, "PBEsol": -0.657, "LDA": -0.691, "one-shot HSE06": -0.725}, {"member": "ZrO2", "note": "Its record lists doubts.", "r²SCAN+rVV10": -0.582, "r²SCAN": -0.565, "PBEsol": -0.494, "LDA": -0.505, "one-shot HSE06": -0.563}, {"member": "Hf0.5Zr0.5O2", "note": "Its record lists doubts. With the dopants in the middle, the bonds of a face's layer change by 0.37 Å, though the film passes our mark, so the values that count from it include that rearrangement.", "r²SCAN+rVV10": -0.73, "r²SCAN": -0.704, "PBEsol": -0.624, "LDA": -0.652, "one-shot HSE06": -0.698}], "agreement": {"margin": 0.03, "all methods": {"on_each_member's_sign": {"agree": 3, "disagree": 0}, "on_each_pair's_order": {"agree": 2, "disagree": 0, "too_close_to_tell": 1}}, "r²SCAN against r²SCAN+rVV10": {"on_each_member's_sign": {"agree": 3, "disagree": 0}, "on_each_pair's_order": {"agree": 3, "disagree": 0}, "mean_difference": 0.0243, "mean_absolute_difference_as_percent_of_the_mean_size": 3.5, "mean_absolute_difference_in_changes_between_members_as_percent_of_their_mean_size": 6.5}, "PBEsol against r²SCAN+rVV10": {"on_each_member's_sign": {"agree": 3, "disagree": 0}, "on_each_pair's_order": {"agree": 3, "disagree": 0}, "mean_difference": 0.106, "mean_absolute_difference_as_percent_of_the_mean_size": 15.2, "mean_absolute_difference_in_changes_between_members_as_percent_of_their_mean_size": 18.1}, "LDA against r²SCAN+rVV10": {"on_each_member's_sign": {"agree": 3, "disagree": 0}, "on_each_pair's_order": {"agree": 3, "disagree": 0}, "mean_difference": 0.0817, "mean_absolute_difference_as_percent_of_the_mean_size": 11.7, "mean_absolute_difference_in_changes_between_members_as_percent_of_their_mean_size": 6.5}, "one-shot HSE06 against r²SCAN+rVV10": {"on_each_member's_sign": {"agree": 3, "disagree": 0}, "on_each_pair's_order": {"agree": 2, "disagree": 0, "too_close_to_tell": 1}, "mean_difference": 0.0357, "mean_absolute_difference_as_percent_of_the_mean_size": 5.1, "mean_absolute_difference_in_changes_between_members_as_percent_of_their_mean_size": 18.6}}}, {"quantity": "the segregation energy from the middle to the second layer, in eV for each atom of the first-named dopant", "methods_and_checks": ["Single points, in VASP unless another code is named, on r²SCAN+rVV10 structures that the learned potential PET-MAD searched, at 0 K with static nuclei. One-shot HSE06 is HSE06's energy and levels on r²SCAN+rVV10's orbitals, without self-consistency. Each member is in the lowest form that was found to keep its phase and its dopants' depth, and their sites in those needn't be alike. r²SCAN+rVV10's segregation energies, against 4 estimated from annealed surfaces (Y in ZrO2 and Al2O3, Ca in MgO and Mg in Al2O3): 143% off on average (our mark is 50%), and 3 are too large in size; 4 of 4 have the right sign. This missed our marks. Their trends across dopants, and the solution energies, are unchecked. A search with twice the effort, from another seed, found a lower form, by over 0.05 eV a cell, in 3 of 35 of the dopants' depths that keep their phase. The largest gain was 1.05 eV a cell, or 70% of their mean solution energy."], "members": [{"member": "HfO2", "note": "Its record lists doubts. With the dopants in the middle, the bonds of a face's layer change by 0.36 Å, though the film passes our mark, so the values that count from it include that rearrangement.", "r²SCAN+rVV10": -0.496, "r²SCAN": -0.498, "PBEsol": -0.474, "LDA": -0.481, "one-shot HSE06": -0.506}, {"member": "ZrO2", "note": "Its record lists doubts.", "r²SCAN+rVV10": -0.437, "r²SCAN": -0.437, "PBEsol": -0.398, "LDA": -0.397, "one-shot HSE06": -0.432}, {"member": "Hf0.5Zr0.5O2", "note": "Its record lists doubts. With the dopants in the middle, the bonds of a face's layer change by 0.37 Å, though the film passes our mark, so the values that count from it include that rearrangement.", "r²SCAN+rVV10": -0.511, "r²SCAN": -0.511, "PBEsol": -0.482, "LDA": -0.493, "one-shot HSE06": -0.519}], "agreement": {"margin": 0.03, "all methods": {"on_each_member's_sign": {"agree": 3, "disagree": 0}, "on_each_pair's_order": {"agree": 2, "disagree": 0, "too_close_to_tell": 1}}, "r²SCAN against r²SCAN+rVV10": {"on_each_member's_sign": {"agree": 3, "disagree": 0}, "on_each_pair's_order": {"agree": 2, "disagree": 0, "too_close_to_tell": 1}, "mean_difference": -0.000667, "mean_absolute_difference_as_percent_of_the_mean_size": 0.1, "mean_absolute_difference_in_changes_between_members_as_percent_of_their_mean_size": 2.7}, "PBEsol against r²SCAN+rVV10": {"on_each_member's_sign": {"agree": 3, "disagree": 0}, "on_each_pair's_order": {"agree": 2, "disagree": 0, "too_close_to_tell": 1}, "mean_difference": 0.03, "mean_absolute_difference_as_percent_of_the_mean_size": 6.2, "mean_absolute_difference_in_changes_between_members_as_percent_of_their_mean_size": 23.0}, "LDA against r²SCAN+rVV10": {"on_each_member's_sign": {"agree": 3, "disagree": 0}, "on_each_pair's_order": {"agree": 2, "disagree": 0, "too_close_to_tell": 1}, "mean_difference": 0.0243, "mean_absolute_difference_as_percent_of_the_mean_size": 5.1, "mean_absolute_difference_in_changes_between_members_as_percent_of_their_mean_size": 33.8}, "one-shot HSE06 against r²SCAN+rVV10": {"on_each_member's_sign": {"agree": 3, "disagree": 0}, "on_each_pair's_order": {"agree": 2, "disagree": 0, "too_close_to_tell": 1}, "mean_difference": -0.00433, "mean_absolute_difference_as_percent_of_the_mean_size": 1.6, "mean_absolute_difference_in_changes_between_members_as_percent_of_their_mean_size": 20.3}}}, {"quantity": "the segregation energy from the second to the top layer, in eV for each atom of the first-named dopant", "methods_and_checks": ["Single points, in VASP unless another code is named, on r²SCAN+rVV10 structures that the learned potential PET-MAD searched, at 0 K with static nuclei. One-shot HSE06 is HSE06's energy and levels on r²SCAN+rVV10's orbitals, without self-consistency. Each member is in the lowest form that was found to keep its phase and its dopants' depth, and their sites in those needn't be alike. r²SCAN+rVV10's segregation energies, against 4 estimated from annealed surfaces (Y in ZrO2 and Al2O3, Ca in MgO and Mg in Al2O3): 143% off on average (our mark is 50%), and 3 are too large in size; 4 of 4 have the right sign. This missed our marks. Their trends across dopants, and the solution energies, are unchecked. A search with twice the effort, from another seed, found a lower form, by over 0.05 eV a cell, in 3 of 35 of the dopants' depths that keep their phase. The largest gain was 1.05 eV a cell, or 70% of their mean solution energy."], "members": [{"member": "HfO2", "note": "Its record lists doubts. With the dopants in the middle, the bonds of a face's layer change by 0.36 Å, though the film passes our mark, so the values that count from it include that rearrangement.", "r²SCAN+rVV10": -0.285, "r²SCAN": -0.253, "PBEsol": -0.183, "LDA": -0.21, "one-shot HSE06": -0.219}, {"member": "ZrO2", "note": "Its record lists doubts.", "r²SCAN+rVV10": -0.145, "r²SCAN": -0.128, "PBEsol": -0.096, "LDA": -0.109, "one-shot HSE06": -0.131}, {"member": "Hf0.5Zr0.5O2", "note": "Its record lists doubts. With the dopants in the middle, the bonds of a face's layer change by 0.37 Å, though the film passes our mark, so the values that count from it include that rearrangement.", "r²SCAN+rVV10": -0.219, "r²SCAN": -0.193, "PBEsol": -0.142, "LDA": -0.159, "one-shot HSE06": -0.178}], "agreement": {"margin": 0.03, "all methods": {"on_each_member's_sign": {"agree": 3, "disagree": 0}, "on_each_pair's_order": {"agree": 3, "disagree": 0}}, "r²SCAN against r²SCAN+rVV10": {"on_each_member's_sign": {"agree": 3, "disagree": 0}, "on_each_pair's_order": {"agree": 3, "disagree": 0}, "mean_difference": 0.025, "mean_absolute_difference_as_percent_of_the_mean_size": 11.6, "mean_absolute_difference_in_changes_between_members_as_percent_of_their_mean_size": 10.7}, "PBEsol against r²SCAN+rVV10": {"on_each_member's_sign": {"agree": 3, "disagree": 0}, "on_each_pair's_order": {"agree": 3, "disagree": 0}, "mean_difference": 0.076, "mean_absolute_difference_as_percent_of_the_mean_size": 35.1, "mean_absolute_difference_in_changes_between_members_as_percent_of_their_mean_size": 37.9}, "LDA against r²SCAN+rVV10": {"on_each_member's_sign": {"agree": 3, "disagree": 0}, "on_each_pair's_order": {"agree": 3, "disagree": 0}, "mean_difference": 0.057, "mean_absolute_difference_as_percent_of_the_mean_size": 26.3, "mean_absolute_difference_in_changes_between_members_as_percent_of_their_mean_size": 27.9}, "one-shot HSE06 against r²SCAN+rVV10": {"on_each_member's_sign": {"agree": 3, "disagree": 0}, "on_each_pair's_order": {"agree": 3, "disagree": 0}, "mean_difference": 0.0403, "mean_absolute_difference_as_percent_of_the_mean_size": 18.6, "mean_absolute_difference_in_changes_between_members_as_percent_of_their_mean_size": 37.1}}}, {"quantity": "the solution energy in the middle, against the dopants' and the host's own compounds, in eV for each atom of the first-named dopant", "methods_and_checks": ["Single points, in VASP unless another code is named, on r²SCAN+rVV10 structures that the learned potential PET-MAD searched, at 0 K with static nuclei. One-shot HSE06 is HSE06's energy and levels on r²SCAN+rVV10's orbitals, without self-consistency. Each member is in the lowest form that was found to keep its phase and its dopants' depth, and their sites in those needn't be alike. r²SCAN+rVV10's segregation energies, against 4 estimated from annealed surfaces (Y in ZrO2 and Al2O3, Ca in MgO and Mg in Al2O3): 143% off on average (our mark is 50%), and 3 are too large in size; 4 of 4 have the right sign. This missed our marks. Their trends across dopants, and the solution energies, are unchecked. A search with twice the effort, from another seed, found a lower form, by over 0.05 eV a cell, in 3 of 35 of the dopants' depths that keep their phase. The largest gain was 1.05 eV a cell, or 70% of their mean solution energy."], "members": [{"member": "HfO2", "note": "Its record lists doubts. With the dopants in the middle, the bonds of a face's layer change by 0.36 Å, though the film passes our mark, so the values that count from it include that rearrangement.", "r²SCAN+rVV10": -0.203, "r²SCAN": -0.22, "PBEsol": -0.241, "LDA": -0.269, "one-shot HSE06": -0.25}, {"member": "ZrO2", "note": "Its record lists doubts.", "r²SCAN+rVV10": -0.156, "r²SCAN": -0.166, "PBEsol": -0.233, "LDA": -0.256, "one-shot HSE06": -0.223}, {"member": "Hf0.5Zr0.5O2", "note": "Its record lists doubts. With the dopants in the middle, the bonds of a face's layer change by 0.37 Å, though the film passes our mark, so the values that count from it include that rearrangement.", "r²SCAN+rVV10": -0.23, "r²SCAN": -0.239, "PBEsol": -0.265, "LDA": -0.298, "one-shot HSE06": -0.258}], "agreement": {"margin": 0.03, "all methods": {"on_each_member's_sign": {"agree": 3, "disagree": 0}, "on_each_pair's_order": {"agree": 1, "disagree": 0, "too_close_to_tell": 2}}, "r²SCAN against r²SCAN+rVV10": {"on_each_member's_sign": {"agree": 3, "disagree": 0}, "on_each_pair's_order": {"agree": 2, "disagree": 0, "too_close_to_tell": 1}, "mean_difference": -0.012, "mean_absolute_difference_as_percent_of_the_mean_size": 6.1, "mean_absolute_difference_in_changes_between_members_as_percent_of_their_mean_size": 10.8}, "PBEsol against r²SCAN+rVV10": {"on_each_member's_sign": {"agree": 3, "disagree": 0}, "on_each_pair's_order": {"agree": 1, "disagree": 0, "too_close_to_tell": 2}, "mean_difference": -0.05, "mean_absolute_difference_as_percent_of_the_mean_size": 25.5, "mean_absolute_difference_in_changes_between_members_as_percent_of_their_mean_size": 56.8}, "LDA against r²SCAN+rVV10": {"on_each_member's_sign": {"agree": 3, "disagree": 0}, "on_each_pair's_order": {"agree": 1, "disagree": 0, "too_close_to_tell": 2}, "mean_difference": -0.078, "mean_absolute_difference_as_percent_of_the_mean_size": 39.7, "mean_absolute_difference_in_changes_between_members_as_percent_of_their_mean_size": 45.9}, "one-shot HSE06 against r²SCAN+rVV10": {"on_each_member's_sign": {"agree": 3, "disagree": 0}, "on_each_pair's_order": {"agree": 1, "disagree": 0, "too_close_to_tell": 2}, "mean_difference": -0.0473, "mean_absolute_difference_as_percent_of_the_mean_size": 24.1, "mean_absolute_difference_in_changes_between_members_as_percent_of_their_mean_size": 52.7}}}, {"quantity": "the solution energy in the top layer, against the dopants' and the host's own compounds, in eV for each atom of the first-named dopant", "methods_and_checks": ["Single points, in VASP unless another code is named, on r²SCAN+rVV10 structures that the learned potential PET-MAD searched, at 0 K with static nuclei. One-shot HSE06 is HSE06's energy and levels on r²SCAN+rVV10's orbitals, without self-consistency. Each member is in the lowest form that was found to keep its phase and its dopants' depth, and their sites in those needn't be alike. r²SCAN+rVV10's segregation energies, against 4 estimated from annealed surfaces (Y in ZrO2 and Al2O3, Ca in MgO and Mg in Al2O3): 143% off on average (our mark is 50%), and 3 are too large in size; 4 of 4 have the right sign. This missed our marks. Their trends across dopants, and the solution energies, are unchecked. A search with twice the effort, from another seed, found a lower form, by over 0.05 eV a cell, in 3 of 35 of the dopants' depths that keep their phase. The largest gain was 1.05 eV a cell, or 70% of their mean solution energy."], "members": [{"member": "HfO2", "note": "Its record lists doubts. With the dopants in the middle, the bonds of a face's layer change by 0.36 Å, though the film passes our mark, so the values that count from it include that rearrangement.", "r²SCAN+rVV10": -0.984, "r²SCAN": -0.971, "PBEsol": -0.899, "LDA": -0.96, "one-shot HSE06": -0.975}, {"member": "ZrO2", "note": "Its record lists doubts.", "r²SCAN+rVV10": -0.738, "r²SCAN": -0.732, "PBEsol": -0.727, "LDA": -0.762, "one-shot HSE06": -0.786}, {"member": "Hf0.5Zr0.5O2", "note": "Its record lists doubts. With the dopants in the middle, the bonds of a face's layer change by 0.37 Å, though the film passes our mark, so the values that count from it include that rearrangement.", "r²SCAN+rVV10": -0.96, "r²SCAN": -0.943, "PBEsol": -0.889, "LDA": -0.95, "one-shot HSE06": -0.956}], "agreement": {"margin": 0.03, "all methods": {"on_each_member's_sign": {"agree": 3, "disagree": 0}, "on_each_pair's_order": {"agree": 2, "disagree": 0, "too_close_to_tell": 1}}, "r²SCAN against r²SCAN+rVV10": {"on_each_member's_sign": {"agree": 3, "disagree": 0}, "on_each_pair's_order": {"agree": 2, "disagree": 0, "too_close_to_tell": 1}, "mean_difference": 0.012, "mean_absolute_difference_as_percent_of_the_mean_size": 1.3, "mean_absolute_difference_in_changes_between_members_as_percent_of_their_mean_size": 4.5}, "PBEsol against r²SCAN+rVV10": {"on_each_member's_sign": {"agree": 3, "disagree": 0}, "on_each_pair's_order": {"agree": 2, "disagree": 0, "too_close_to_tell": 1}, "mean_difference": 0.0557, "mean_absolute_difference_as_percent_of_the_mean_size": 6.2, "mean_absolute_difference_in_changes_between_members_as_percent_of_their_mean_size": 30.1}, "LDA against r²SCAN+rVV10": {"on_each_member's_sign": {"agree": 3, "disagree": 0}, "on_each_pair's_order": {"agree": 2, "disagree": 0, "too_close_to_tell": 1}, "mean_difference": 0.00333, "mean_absolute_difference_as_percent_of_the_mean_size": 2.2, "mean_absolute_difference_in_changes_between_members_as_percent_of_their_mean_size": 19.5}, "one-shot HSE06 against r²SCAN+rVV10": {"on_each_member's_sign": {"agree": 3, "disagree": 0}, "on_each_pair's_order": {"agree": 2, "disagree": 0, "too_close_to_tell": 1}, "mean_difference": -0.0117, "mean_absolute_difference_as_percent_of_the_mean_size": 2.3, "mean_absolute_difference_in_changes_between_members_as_percent_of_their_mean_size": 23.2}}}, {"quantity": "the change in the top's vacuum level over the bottom's, with the dopants in the top layer, in eV", "methods_and_checks": ["Single points, in VASP unless another code is named, on r²SCAN+rVV10 structures that the learned potential PET-MAD searched, at 0 K with static nuclei. One-shot HSE06 is HSE06's energy and levels on r²SCAN+rVV10's orbitals, without self-consistency. Each member is in the lowest form that was found to keep its phase and its dopants' depth, and their sites in those needn't be alike. It hasn't been checked against measurements. A search with twice the effort, from another seed, found a lower form, by over 0.05 eV a cell, in 3 of 35 of the dopants' depths that keep their phase. The largest gain was 1.05 eV a cell, or 70% of their mean solution energy. A doped film often has several nearly tied forms, and which is lowest can change the vacuum's step by 1 eV, or as much as its whole size."], "members": [{"member": "HfO2", "note": "Its record lists doubts. With the dopants in the middle, the bonds of a face's layer change by 0.36 Å, though the film passes our mark, so the values that count from it include that rearrangement.", "r²SCAN+rVV10": -0.14, "r²SCAN": -0.14, "PBEsol": -0.17, "LDA": -0.18}, {"member": "ZrO2", "note": "Its record lists doubts.", "r²SCAN+rVV10": -0.13, "r²SCAN": -0.13, "PBEsol": -0.16, "LDA": -0.15}, {"member": "Hf0.5Zr0.5O2", "note": "Its record lists doubts. With the dopants in the middle, the bonds of a face's layer change by 0.37 Å, though the film passes our mark, so the values that count from it include that rearrangement.", "r²SCAN+rVV10": -0.14, "r²SCAN": -0.14, "PBEsol": -0.17, "LDA": -0.17}], "agreement": {"margin": 0.05, "all methods": {"on_each_member's_sign": {"agree": 3, "disagree": 0}, "on_each_pair's_order": {"agree": 0, "disagree": 0, "too_close_to_tell": 3}}, "r²SCAN against r²SCAN+rVV10": {"on_each_member's_sign": {"agree": 3, "disagree": 0}, "on_each_pair's_order": {"agree": 0, "disagree": 0, "too_close_to_tell": 3}, "mean_difference": 0.0, "mean_absolute_difference_as_percent_of_the_mean_size": 0.0, "mean_absolute_difference_in_changes_between_members_as_percent_of_their_mean_size": null}, "PBEsol against r²SCAN+rVV10": {"on_each_member's_sign": {"agree": 3, "disagree": 0}, "on_each_pair's_order": {"agree": 0, "disagree": 0, "too_close_to_tell": 3}, "mean_difference": -0.03, "mean_absolute_difference_as_percent_of_the_mean_size": 22.0, "mean_absolute_difference_in_changes_between_members_as_percent_of_their_mean_size": null}, "LDA against r²SCAN+rVV10": {"on_each_member's_sign": {"agree": 3, "disagree": 0}, "on_each_pair's_order": {"agree": 0, "disagree": 0, "too_close_to_tell": 3}, "mean_difference": -0.03, "mean_absolute_difference_as_percent_of_the_mean_size": 22.0, "mean_absolute_difference_in_changes_between_members_as_percent_of_their_mean_size": null}}}]}